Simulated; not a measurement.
{"material": "amorphous Nb₀.₈Ti₀.₂O₂.₄ on 4H-SiC", "family": "amorphous insulators on GaN and silicon carbide", "design": {"channel": "4H-SiC", "host": "Nb", "guest": "Ti", "share": 0.2, "nitrogen": 0}, "what": "one periodic stack of amorphous Nb₀.₈Ti₀.₂O₂.₄ and 4H-SiC(0001), with two interfaces", "formula": "Nb20Ti5C120H24O72Si120", "method": "Quenched from the melt with the learned potential PET-MAD, and partly relaxed in r²SCAN with the channel's inner planes held. The barriers use this stack's line-up, HSE06 edges for the channel, and dielectric-dependent PBE0 edges for the vibrating glass. The channel is two mirrored halves, whose backs are capped with hydrogen and face each other across a gap.", "check_against_measurements": {"summary": "Barriers for holes were compared with 18 photoemission values from three groups, mostly of simple oxides on GaN. A change of insulator within one group's values was 0.63 eV off, against 1.03 eV for predicting no change, but among the metal oxides alone it was hardly better than predicting no change. Barriers for electrons failed the same check (1.6 eV off, no better than no change), and oxynitrides, the interface's own dipole and the other properties are unchecked.", "properties": {"barrier for holes": {"bar": "missed, with an error in a change of 0.63 eV, where 0.5 was allowed and predicting no change gives 1.03", "least_change_taken_as_resolved": "0.65 eV"}}, "failed": {"barrier for electrons": "an error in a change of 1.63 eV, against a bar of 0.50 and 1.60 for predicting no change"}}, "known_limit": "Against 12 measured cases on GaN and SiC, ten of this method's conduction edges were within about 0.8 eV, as often high as low. MgO's was about 3 eV too low, and that of an oxide of Al and Ti 1.5 eV too high. So a change in the barrier for electrons between insulators was no better than predicting none.", "caveats": ["By our own rule, a cell is partly crystallised if its cations' strongest Bragg peak is over half a perfect crystal's. Glassy ones have 0.15 to 0.4 of it, and some lie between.", "The hybrid's gaps of these glasses can miss those of real films by about 2 eV either way. Silica's is 9.9 eV against a measured 8.9 (Afanas'ev and Stesmans, 2000), and MgO's barriers on GaN are 2.3 eV for holes and 0.1 for electrons, against a measured 1.2 and 2.8 (Supardan and colleagues, 2019)."], "quench_ps": 13.8, "partly_crystallised": false, "strongest_bragg_peak_of_the_cations": 0.358, "barriers_ev": {"electrons": -0.118, "holes": 2.275}, "r2scan_gap_at_one_k_point_ev": 1.385, "largest_force_left_ev_angstrom": 0.087, "structure_from_learned_potential": {"lattice_angstrom": [[9.228, 5.328, 0.0], [-9.228, 5.328, 0.0], [0.0, 0.0, 46.382]], "sites_fractional": [["Si", 0.0, 0.5013, 0.5918], ["Si", 0.1671, 0.8384, 0.5885], ["Si", 0.9996, 0.0083, 0.5921], ["Si", 0.1675, 0.3353, 0.5882], ["Si", 0.3302, 0.6654, 0.5919], ["Si", 0.3327, 0.169, 0.5894], ["Si", 0.4994, 0.4997, 0.5896], ["Si", 0.6672, 0.8358, 0.5916], ["Si", 0.4906, 0.0002, 0.5929], ["Si", 0.663, 0.3341, 0.5907], ["Si", 0.8334, 0.6681, 0.5916], ["Si", 0.8289, 0.1644, 0.5915], ["C", 0.1653, 0.6678, 0.5774], ["C", 0.3328, 0.0037, 0.5757], ["C", 0.1658, 0.1677, 0.5765], ["C", 0.3342, 0.503, 0.5766], ["C", 0.4981, 0.8346, 0.5794], ["C", 0.4989, 0.3341, 0.576], ["C", 0.667, 0.6689, 0.5781], ["C", 0.8316, 0.0012, 0.5773], ["C", 0.663, 0.1657, 0.5787], ["C", 0.8331, 0.5011, 0.5783], ["C", 0.997, 0.8373, 0.5781], ["C", 0.9964, 0.3326, 0.5777], ["Si", 0.1665, 0.6665, 0.5367], ["Si", 0.3339, 0.0009, 0.536], ["Si", 0.1663, 0.1662, 0.5362], ["Si", 0.3338, 0.5009, 0.5362], ["Si", 0.4996, 0.8338, 0.5375], ["Si", 0.4997, 0.3331, 0.536], ["Si", 0.667, 0.6674, 0.5369], ["Si", 0.8331, 0.0002, 0.5367], ["Si", 0.6656, 0.166, 0.5373], ["Si", 0.8335, 0.5003, 0.537], ["Si", 0.9989, 0.8342, 0.5369], ["Si", 0.9986, 0.3329, 0.5367], ["C", 0.1667, 0.5, 0.5231], ["C", 0.3333, 0.8333, 0.5231], ["C", 0.1667, 1.0, 0.5231], ["C", 0.3333, 0.3333, 0.5231], ["C", 0.5, 0.6667, 0.5231], ["C", 0.5, 0.1667, 0.5231], ["C", 0.6667, 0.5, 0.5231], ["C", 0.8333, 0.8333, 0.5231], ["C", 0.6667, 1.0, 0.5231], ["C", 0.8333, 0.3333, 0.5231], ["C", 0.0, 0.6667, 0.5231], ["C", 0.0, 0.1667, 0.5231], ["Si", 0.1667, 0.5, 0.4823], ["Si", 0.3333, 0.8333, 0.4823], ["Si", 0.1667, 1.0, 0.4823], ["Si", 0.3333, 0.3333, 0.4823], ["Si", 0.5, 0.6667, 0.4823], ["Si", 0.5, 0.1667, 0.4823], ["Si", 0.6667, 0.5, 0.4823], ["Si", 0.8333, 0.8333, 0.4823], ["Si", 0.6667, 1.0, 0.4823], ["Si", 0.8333, 0.3333, 0.4823], ["Si", 0.0, 0.6667, 0.4823], ["Si", 0.0, 0.1667, 0.4823], ["C", 0.1667, 0.6667, 0.4687], ["C", 0.3333, 0.0, 0.4687], ["C", 0.1667, 0.1667, 0.4687], ["C", 0.3333, 0.5, 0.4687], ["C", 0.5, 0.8333, 0.4687], ["C", 0.5, 0.3333, 0.4687], ["C", 0.6667, 0.6667, 0.4687], ["C", 0.8333, 0.0, 0.4687], ["C", 0.6667, 0.1667, 0.4687], ["C", 0.8333, 0.5, 0.4687], ["C", 0.0, 0.8333, 0.4687], ["C", 0.0, 0.3333, 0.4687], ["Si", 0.1667, 0.6667, 0.428], ["Si", 0.3333, 0.0, 0.428], ["Si", 0.1667, 0.1667, 0.428], ["Si", 0.3333, 0.5, 0.428], ["Si", 0.5, 0.8333, 0.428], ["Si", 0.5, 0.3333, 0.428], ["Si", 0.6667, 0.6667, 0.428], ["Si", 0.8333, 0.0, 0.428], ["Si", 0.6667, 0.1667, 0.428], ["Si", 0.8333, 0.5, 0.428], ["Si", 0.0, 0.8333, 0.428], ["Si", 0.0, 0.3333, 0.428], ["C", 1.0, 0.5, 0.4145], ["C", 0.1667, 0.8333, 0.4145], ["C", 0.0, 0.0, 0.4145], ["C", 0.1667, 0.3333, 0.4145], ["C", 0.3333, 0.6667, 0.4145], ["C", 0.3333, 0.1667, 0.4145], ["C", 0.5, 0.5, 0.4145], ["C", 0.6667, 0.8333, 0.4145], ["C", 0.5, 1.0, 0.4145], ["C", 0.6667, 0.3333, 0.4145], ["C", 0.8333, 0.6667, 0.4145], ["C", 0.8333, 0.1667, 0.4145], ["Si", 1.0, 0.5, 0.3737], ["Si", 0.1667, 0.8333, 0.3737], ["Si", 0.0, 0.0, 0.3737], ["Si", 0.1667, 0.3333, 0.3737], ["Si", 0.3333, 0.6667, 0.3737], ["Si", 0.3333, 0.1667, 0.3737], ["Si", 0.5, 0.5, 0.3737], ["Si", 0.6667, 0.8333, 0.3737], ["Si", 0.5, 1.0, 0.3737], ["Si", 0.6667, 0.3333, 0.3737], ["Si", 0.8333, 0.6667, 0.3737], ["Si", 0.8333, 0.1667, 0.3737], ["C", 0.1667, 0.6667, 0.3601], ["C", 0.3333, 0.0, 0.3601], ["C", 0.1667, 0.1667, 0.3601], ["C", 0.3333, 0.5, 0.3601], ["C", 0.5, 0.8333, 0.3601], ["C", 0.5, 0.3333, 0.3601], ["C", 0.6667, 0.6667, 0.3601], ["C", 0.8333, 0.0, 0.3601], ["C", 0.6667, 0.1667, 0.3601], ["C", 0.8333, 0.5, 0.3601], ["C", 0.0, 0.8333, 0.3601], ["C", 0.0, 0.3333, 0.3601], ["H", 0.1667, 0.6667, 0.337], ["H", 0.3333, 0.0, 0.337], ["H", 0.1667, 0.1667, 0.337], ["H", 0.3333, 0.5, 0.337], ["H", 0.5, 0.8333, 0.337], ["H", 0.5, 0.3333, 0.337], ["H", 0.6667, 0.6667, 0.337], ["H", 0.8333, 0.0, 0.337], ["H", 0.6667, 0.1667, 0.337], ["H", 0.8333, 0.5, 0.337], ["H", 0.0, 0.8333, 0.337], ["H", 0.0, 0.3333, 0.337], ["Si", 0.0014, 0.5006, 0.9998], ["Si", 0.1698, 0.8364, 0.9995], ["Si", 0.0007, 0.0009, 0.9995], ["Si", 0.1665, 0.3354, 0.0], ["Si", 0.3324, 0.6689, 0.9987], ["Si", 0.3347, 0.173, 0.999], ["Si", 0.5027, 0.502, 0.0001], ["Si", 0.6697, 0.8349, 0.9996], ["Si", 0.4981, 0.9997, 0.9994], ["Si", 0.6705, 0.3372, 0.9994], ["Si", 0.8343, 0.6675, 0.0008], ["Si", 0.8326, 0.1699, 0.9989], ["C", 0.1674, 0.6684, 0.0134], ["C", 0.3343, 0.0044, 0.013], ["C", 0.1663, 0.1685, 0.0131], ["C", 0.3347, 0.5027, 0.0128], ["C", 0.5008, 0.8337, 0.0126], ["C", 0.5031, 0.3359, 0.0135], ["C", 0.6676, 0.6683, 0.014], ["C", 0.8345, 0.0035, 0.0129], ["C", 0.6655, 0.1674, 0.0126], ["C", 0.8358, 0.5018, 0.0138], ["C", 0.002, 0.8349, 0.0132], ["C", 0.9996, 0.3334, 0.0135], ["Si", 0.1667, 0.6669, 0.054], ["Si", 0.3336, 0.0011, 0.0539], ["Si", 0.1664, 0.1669, 0.054], ["Si", 0.3337, 0.5008, 0.0539], ["Si", 0.5, 0.8331, 0.0538], ["Si", 0.5007, 0.3336, 0.054], ["Si", 0.6666, 0.6668, 0.0544], ["Si", 0.8336, 0.001, 0.0539], ["Si", 0.6662, 0.1667, 0.0538], ["Si", 0.8338, 0.5003, 0.0543], ["Si", 0.0006, 0.8336, 0.0541], ["Si", 0.9998, 0.333, 0.0541], ["C", 0.1667, 0.5, 0.0677], ["C", 0.3333, 0.8333, 0.0677], ["C", 0.1667, 1.0, 0.0677], ["C", 0.3333, 0.3333, 0.0677], ["C", 0.5, 0.6667, 0.0677], ["C", 0.5, 0.1667, 0.0677], ["C", 0.6667, 0.5, 0.0677], ["C", 0.8333, 0.8333, 0.0677], ["C", 0.6667, 1.0, 0.0677], ["C", 0.8333, 0.3333, 0.0677], ["C", 0.0, 0.6667, 0.0677], ["C", 0.0, 0.1667, 0.0677], ["Si", 0.1667, 0.5, 0.1086], ["Si", 0.3333, 0.8333, 0.1086], ["Si", 0.1667, 1.0, 0.1086], ["Si", 0.3333, 0.3333, 0.1086], ["Si", 0.5, 0.6667, 0.1086], ["Si", 0.5, 0.1667, 0.1086], ["Si", 0.6667, 0.5, 0.1086], ["Si", 0.8333, 0.8333, 0.1086], ["Si", 0.6667, 1.0, 0.1086], ["Si", 0.8333, 0.3333, 0.1086], ["Si", 0.0, 0.6667, 0.1086], ["Si", 0.0, 0.1667, 0.1086], ["C", 0.1667, 0.6667, 0.1222], ["C", 0.3333, 0.0, 0.1222], ["C", 0.1667, 0.1667, 0.1222], ["C", 0.3333, 0.5, 0.1222], ["C", 0.5, 0.8333, 0.1222], ["C", 0.5, 0.3333, 0.1222], ["C", 0.6667, 0.6667, 0.1222], ["C", 0.8333, 0.0, 0.1222], ["C", 0.6667, 0.1667, 0.1222], ["C", 0.8333, 0.5, 0.1222], ["C", 0.0, 0.8333, 0.1222], ["C", 0.0, 0.3333, 0.1222], ["Si", 0.1667, 0.6667, 0.1629], ["Si", 0.3333, 0.0, 0.1629], ["Si", 0.1667, 0.1667, 0.1629], ["Si", 0.3333, 0.5, 0.1629], ["Si", 0.5, 0.8333, 0.1629], ["Si", 0.5, 0.3333, 0.1629], ["Si", 0.6667, 0.6667, 0.1629], ["Si", 0.8333, 0.0, 0.1629], ["Si", 0.6667, 0.1667, 0.1629], ["Si", 0.8333, 0.5, 0.1629], ["Si", 0.0, 0.8333, 0.1629], ["Si", 0.0, 0.3333, 0.1629], ["C", 1.0, 0.5, 0.1763], ["C", 0.1667, 0.8333, 0.1763], ["C", 0.0, 0.0, 0.1763], ["C", 0.1667, 0.3333, 0.1763], ["C", 0.3333, 0.6667, 0.1763], ["C", 0.3333, 0.1667, 0.1763], ["C", 0.5, 0.5, 0.1763], ["C", 0.6667, 0.8333, 0.1763], ["C", 0.5, 1.0, 0.1763], ["C", 0.6667, 0.3333, 0.1763], ["C", 0.8333, 0.6667, 0.1763], ["C", 0.8333, 0.1667, 0.1763], ["Si", 1.0, 0.5, 0.2171], ["Si", 0.1667, 0.8333, 0.2171], ["Si", 0.0, 0.0, 0.2171], ["Si", 0.1667, 0.3333, 0.2171], ["Si", 0.3333, 0.6667, 0.2171], ["Si", 0.3333, 0.1667, 0.2171], ["Si", 0.5, 0.5, 0.2171], ["Si", 0.6667, 0.8333, 0.2171], ["Si", 0.5, 1.0, 0.2171], ["Si", 0.6667, 0.3333, 0.2171], ["Si", 0.8333, 0.6667, 0.2171], ["Si", 0.8333, 0.1667, 0.2171], ["C", 0.1667, 0.6667, 0.2307], ["C", 0.3333, 0.0, 0.2307], ["C", 0.1667, 0.1667, 0.2307], ["C", 0.3333, 0.5, 0.2307], ["C", 0.5, 0.8333, 0.2307], ["C", 0.5, 0.3333, 0.2307], ["C", 0.6667, 0.6667, 0.2307], ["C", 0.8333, 0.0, 0.2307], ["C", 0.6667, 0.1667, 0.2307], ["C", 0.8333, 0.5, 0.2307], ["C", 0.0, 0.8333, 0.2307], ["C", 0.0, 0.3333, 0.2307], ["H", 0.1667, 0.6667, 0.2538], ["H", 0.3333, 0.0, 0.2538], ["H", 0.1667, 0.1667, 0.2538], ["H", 0.3333, 0.5, 0.2538], ["H", 0.5, 0.8333, 0.2538], ["H", 0.5, 0.3333, 0.2538], ["H", 0.6667, 0.6667, 0.2538], ["H", 0.8333, 0.0, 0.2538], ["H", 0.6667, 0.1667, 0.2538], ["H", 0.8333, 0.5, 0.2538], ["H", 0.0, 0.8333, 0.2538], ["H", 0.0, 0.3333, 0.2538], ["Ti", 0.1606, 0.5221, 0.6513], ["O", 0.9033, 0.5907, 0.7018], ["O", 0.9901, 0.8171, 0.9143], ["O", 0.9616, 0.104, 0.679], ["O", 0.5073, 0.496, 0.9645], ["Nb", 0.518, 0.3603, 0.6523], ["O", 0.0108, 0.5003, 0.6271], ["O", 0.1684, 0.6259, 0.6818], ["Nb", 0.7037, 0.6778, 0.8494], ["Nb", 0.7903, 0.9993, 0.6551], ["O", 0.8346, 0.8365, 0.6783], ["Ti", 0.72, 0.4487, 0.7145], ["Nb", 0.5943, 0.5821, 0.7719], ["O", 0.8286, 0.4909, 0.9185], ["O", 0.6849, 0.8497, 0.6273], ["O", 0.4797, 0.9795, 0.9642], ["O", 0.8171, 0.9547, 0.9107], ["O", 0.3499, 0.3395, 0.6695], ["O", 0.2568, 0.2005, 0.9096], ["O", 0.1897, 0.8429, 0.9644], ["Nb", 0.1532, 0.2208, 0.6563], ["O", 0.5047, 0.4865, 0.6246], ["O", 0.6905, 0.3554, 0.9642], ["O", 0.4986, 0.8667, 0.9105], ["Nb", 0.0056, 0.9963, 0.7124], ["Nb", 0.4898, 0.0924, 0.8306], ["O", 0.6907, 0.8396, 0.8627], ["O", 0.7788, 0.1593, 0.9013], ["O", 0.5614, 0.7043, 0.7548], ["O", 0.7034, 0.6663, 0.919], ["O", 0.6548, 0.007, 0.6805], ["O", 0.8366, 0.6667, 0.6274], ["Ti", 0.6791, 0.5157, 0.9391], ["O", 0.3181, 0.6725, 0.9631], ["O", 0.0036, 0.4875, 0.9649], ["Nb", 0.3127, 0.9004, 0.7689], ["O", 0.6818, 0.6566, 0.8074], ["O", 0.7179, 0.2753, 0.7097], ["Nb", 0.3329, 0.8521, 0.9372], ["Nb", 0.8375, 0.8509, 0.9385], ["O", 0.5889, 0.2349, 0.8077], ["O", 0.5106, 0.386, 0.9177], ["Nb", 0.8063, 0.2915, 0.9319], ["O", 0.1832, 0.0642, 0.6716], ["O", 0.9892, 0.9864, 0.9644], ["O", 0.3202, 0.9772, 0.9105], ["Nb", 0.9794, 0.6648, 0.8964], ["O", 0.491, 0.2928, 0.722], ["O", 0.8707, 0.9571, 0.7365], ["O", 0.1755, 0.3494, 0.9645], ["O", 0.3324, 0.1746, 0.6253], ["O", 0.8229, 0.6666, 0.9656], ["O", 0.8164, 0.1424, 0.6276], ["O", 0.5937, 0.0274, 0.8545], ["O", 0.1237, 0.3634, 0.6735], ["Nb", 0.8745, 0.6923, 0.6678], ["O", 0.439, 0.9327, 0.7978], ["O", 0.2925, 0.4814, 0.9188], ["O", 0.1401, 0.7885, 0.791], ["O", 0.2437, 0.7548, 0.7389], ["O", 0.4047, 0.4018, 0.7709], ["Nb", 0.109, 0.8369, 0.8298], ["Ti", 0.1509, 0.5069, 0.9368], ["O", 0.5388, 0.5336, 0.8578], ["O", 0.6887, 0.8372, 0.9646], ["O", 0.165, 0.674, 0.9178], ["Nb", 0.5545, 0.0912, 0.7014], ["O", 0.0696, 0.795, 0.6681], ["O", 0.6658, 0.4993, 0.6779], ["O", 0.6465, 0.3368, 0.6255], ["Nb", 0.3408, 0.2418, 0.7465], ["Nb", 0.2936, 0.9873, 0.653], ["O", 0.8331, 0.6243, 0.8691], ["O", 0.9984, 0.3838, 0.9155], ["O", 0.3137, 0.6445, 0.6269], ["O", 0.9504, 0.8481, 0.8306], ["O", 0.1739, 0.342, 0.6232], ["O", 0.0777, 0.872, 0.7214], ["O", 0.0005, 0.0391, 0.6271], ["O", 0.5974, 0.2033, 0.9191], ["O", 0.4573, 0.9975, 0.6273], ["Ti", 0.1533, 0.7548, 0.7057], ["O", 0.1688, 0.1846, 0.7264], ["O", 0.3353, 0.916, 0.6878], ["O", 0.1789, 0.8623, 0.6229], ["O", 0.8237, 0.1824, 0.9634], ["O", 0.7108, 0.5349, 0.7471], ["Nb", 0.3263, 0.3451, 0.9371], ["O", 0.1102, 0.73, 0.8624], ["O", 0.4849, 0.0156, 0.7364], ["Nb", 0.6591, 0.9658, 0.8876], ["O", 0.2756, 0.0175, 0.8304], ["O", 0.3005, 0.0734, 0.7662], ["O", 0.4822, 0.1704, 0.6703], ["O", 0.4775, 0.2045, 0.8639], ["Nb", 0.4331, 0.1822, 0.902], ["O", 0.3316, 0.1968, 0.9645]]}, "structure_after_r2scan": {"lattice_angstrom": [[9.228, 5.328, 0.0], [-9.228, 5.328, 0.0], [0.0, 0.0, 46.382]], "sites_fractional": [["Si", 0.0016, 0.4996, 0.5921], ["Si", 0.1675, 0.837, 0.5882], ["Si", 0.0014, 0.0067, 0.5913], ["Si", 0.1704, 0.3336, 0.5887], ["Si", 0.331, 0.6624, 0.5919], ["Si", 0.3334, 0.166, 0.5897], ["Si", 0.5008, 0.4971, 0.5906], ["Si", 0.6691, 0.8345, 0.5919], ["Si", 0.4923, 0.9971, 0.5921], ["Si", 0.6636, 0.3314, 0.5906], ["Si", 0.8355, 0.666, 0.5922], ["Si", 0.8313, 0.1655, 0.5908], ["C", 0.1663, 0.6665, 0.5776], ["C", 0.3338, 0.0017, 0.5756], ["C", 0.1679, 0.1667, 0.5765], ["C", 0.3362, 0.5009, 0.5768], ["C", 0.4995, 0.8319, 0.5794], ["C", 0.4995, 0.3322, 0.5764], ["C", 0.6683, 0.6671, 0.5789], ["C", 0.8326, 0.0004, 0.5774], ["C", 0.664, 0.1641, 0.5784], ["C", 0.8342, 0.4989, 0.5785], ["C", 0.9976, 0.8354, 0.5779], ["C", 0.9997, 0.3325, 0.5779], ["Si", 0.1665, 0.6661, 0.5368], ["Si", 0.334, 0.0008, 0.5359], ["Si", 0.1669, 0.1662, 0.5361], ["Si", 0.3343, 0.5004, 0.5364], ["Si", 0.4998, 0.833, 0.5374], ["Si", 0.4996, 0.3329, 0.5362], ["Si", 0.6671, 0.6669, 0.5372], ["Si", 0.833, 0.9999, 0.5367], ["Si", 0.6657, 0.1657, 0.537], ["Si", 0.8338, 0.4999, 0.5371], ["Si", 0.9989, 0.8338, 0.5368], ["Si", 0.9994, 0.3331, 0.5367], ["C", 0.1667, 0.5, 0.5231], ["C", 0.3333, 0.8333, 0.5231], ["C", 0.1667, 1.0, 0.5231], ["C", 0.3333, 0.3333, 0.5231], ["C", 0.5, 0.6667, 0.5231], ["C", 0.5, 0.1667, 0.5231], ["C", 0.6667, 0.5, 0.5231], ["C", 0.8333, 0.8333, 0.5231], ["C", 0.6667, 1.0, 0.5231], ["C", 0.8333, 0.3333, 0.5231], ["C", 0.0, 0.6667, 0.5231], ["C", 0.0, 0.1667, 0.5231], ["Si", 0.1667, 0.5, 0.4823], ["Si", 0.3333, 0.8333, 0.4823], ["Si", 0.1667, 1.0, 0.4823], ["Si", 0.3333, 0.3333, 0.4823], ["Si", 0.5, 0.6667, 0.4823], ["Si", 0.5, 0.1667, 0.4823], ["Si", 0.6667, 0.5, 0.4823], ["Si", 0.8333, 0.8333, 0.4823], ["Si", 0.6667, 1.0, 0.4823], ["Si", 0.8333, 0.3333, 0.4823], ["Si", 0.0, 0.6667, 0.4823], ["Si", 0.0, 0.1667, 0.4823], ["C", 0.1667, 0.6667, 0.4687], ["C", 0.3333, 0.0, 0.4687], ["C", 0.1667, 0.1667, 0.4687], ["C", 0.3333, 0.5, 0.4687], ["C", 0.5, 0.8333, 0.4687], ["C", 0.5, 0.3333, 0.4687], ["C", 0.6667, 0.6667, 0.4687], ["C", 0.8333, 0.0, 0.4687], ["C", 0.6667, 0.1667, 0.4687], ["C", 0.8333, 0.5, 0.4687], ["C", 0.0, 0.8333, 0.4687], ["C", 0.0, 0.3333, 0.4687], ["Si", 0.1667, 0.6667, 0.428], ["Si", 0.3333, 0.0, 0.428], ["Si", 0.1667, 0.1667, 0.428], ["Si", 0.3333, 0.5, 0.428], ["Si", 0.5, 0.8333, 0.428], ["Si", 0.5, 0.3333, 0.428], ["Si", 0.6667, 0.6667, 0.428], ["Si", 0.8333, 0.0, 0.428], ["Si", 0.6667, 0.1667, 0.428], ["Si", 0.8333, 0.5, 0.428], ["Si", 0.0, 0.8333, 0.428], ["Si", 0.0, 0.3333, 0.428], ["C", 1.0, 0.5, 0.4145], ["C", 0.1667, 0.8333, 0.4145], ["C", 0.0, 0.0, 0.4145], ["C", 0.1667, 0.3333, 0.4145], ["C", 0.3333, 0.6667, 0.4145], ["C", 0.3333, 0.1667, 0.4145], ["C", 0.5, 0.5, 0.4145], ["C", 0.6667, 0.8333, 0.4145], ["C", 0.5, 1.0, 0.4145], ["C", 0.6667, 0.3333, 0.4145], ["C", 0.8333, 0.6667, 0.4145], ["C", 0.8333, 0.1667, 0.4145], ["Si", 1.0, 0.5, 0.3737], ["Si", 0.1667, 0.8333, 0.3737], ["Si", 0.0, 0.0, 0.3737], ["Si", 0.1667, 0.3333, 0.3737], ["Si", 0.3333, 0.6667, 0.3737], ["Si", 0.3333, 0.1667, 0.3737], ["Si", 0.5, 0.5, 0.3737], ["Si", 0.6667, 0.8333, 0.3737], ["Si", 0.5, 1.0, 0.3737], ["Si", 0.6667, 0.3333, 0.3737], ["Si", 0.8333, 0.6667, 0.3737], ["Si", 0.8333, 0.1667, 0.3737], ["C", 0.1667, 0.6667, 0.3601], ["C", 0.3333, 0.0, 0.3601], ["C", 0.1667, 0.1667, 0.3601], ["C", 0.3333, 0.5, 0.3601], ["C", 0.5, 0.8333, 0.3601], ["C", 0.5, 0.3333, 0.3601], ["C", 0.6667, 0.6667, 0.3601], ["C", 0.8333, 0.0, 0.3601], ["C", 0.6667, 0.1667, 0.3601], ["C", 0.8333, 0.5, 0.3601], ["C", 0.0, 0.8333, 0.3601], ["C", 0.0, 0.3333, 0.3601], ["H", 0.1667, 0.6667, 0.337], ["H", 0.3333, 0.0, 0.337], ["H", 0.1667, 0.1667, 0.337], ["H", 0.3333, 0.5, 0.337], ["H", 0.5, 0.8333, 0.337], ["H", 0.5, 0.3333, 0.337], ["H", 0.6667, 0.6667, 0.337], ["H", 0.8333, 0.0, 0.337], ["H", 0.6667, 0.1667, 0.337], ["H", 0.8333, 0.5, 0.337], ["H", 0.0, 0.8333, 0.337], ["H", 0.0, 0.3333, 0.337], ["Si", 0.0006, 0.4989, 0.0004], ["Si", 0.1683, 0.834, 0.0001], ["Si", 0.9991, 0.9981, 0.9996], ["Si", 0.1648, 0.3329, 0.0005], ["Si", 0.3312, 0.6665, 0.9991], ["Si", 0.3329, 0.1705, 0.9996], ["Si", 0.501, 0.4993, 0.0004], ["Si", 0.6685, 0.8326, 0.9998], ["Si", 0.4969, 0.9975, 0.9998], ["Si", 0.6688, 0.3344, 0.9998], ["Si", 0.8326, 0.6648, 0.0011], ["Si", 0.8312, 0.1677, 0.9994], ["C", 0.1667, 0.6668, 0.0137], ["C", 0.3333, 0.0026, 0.0131], ["C", 0.1644, 0.1659, 0.0132], ["C", 0.3335, 0.5006, 0.0129], ["C", 0.5001, 0.8319, 0.0126], ["C", 0.5018, 0.3337, 0.0136], ["C", 0.6661, 0.6661, 0.014], ["C", 0.8334, 0.0016, 0.0128], ["C", 0.6642, 0.1651, 0.0128], ["C", 0.8346, 0.4997, 0.0139], ["C", 0.0006, 0.8325, 0.0132], ["C", 0.9985, 0.3315, 0.0137], ["Si", 0.1666, 0.6666, 0.0542], ["Si", 0.3334, 0.0008, 0.054], ["Si", 0.1658, 0.1662, 0.054], ["Si", 0.3335, 0.5005, 0.054], ["Si", 0.4999, 0.8327, 0.0538], ["Si", 0.5005, 0.3332, 0.0541], ["Si", 0.6662, 0.6663, 0.0544], ["Si", 0.8335, 0.0006, 0.0539], ["Si", 0.6659, 0.1662, 0.0539], ["Si", 0.8336, 0.5, 0.0543], ["Si", 0.0003, 0.8331, 0.0541], ["Si", 0.9995, 0.3325, 0.0542], ["C", 0.1667, 0.5, 0.0677], ["C", 0.3333, 0.8333, 0.0677], ["C", 0.1667, 1.0, 0.0677], ["C", 0.3333, 0.3333, 0.0677], ["C", 0.5, 0.6667, 0.0677], ["C", 0.5, 0.1667, 0.0677], ["C", 0.6667, 0.5, 0.0677], ["C", 0.8333, 0.8333, 0.0677], ["C", 0.6667, 1.0, 0.0677], ["C", 0.8333, 0.3333, 0.0677], ["C", 0.0, 0.6667, 0.0677], ["C", 0.0, 0.1667, 0.0677], ["Si", 0.1667, 0.5, 0.1086], ["Si", 0.3333, 0.8333, 0.1086], ["Si", 0.1667, 1.0, 0.1086], ["Si", 0.3333, 0.3333, 0.1086], ["Si", 0.5, 0.6667, 0.1086], ["Si", 0.5, 0.1667, 0.1086], ["Si", 0.6667, 0.5, 0.1086], ["Si", 0.8333, 0.8333, 0.1086], ["Si", 0.6667, 1.0, 0.1086], ["Si", 0.8333, 0.3333, 0.1086], ["Si", 0.0, 0.6667, 0.1086], ["Si", 0.0, 0.1667, 0.1086], ["C", 0.1667, 0.6667, 0.1222], ["C", 0.3333, 0.0, 0.1222], ["C", 0.1667, 0.1667, 0.1222], ["C", 0.3333, 0.5, 0.1222], ["C", 0.5, 0.8333, 0.1222], ["C", 0.5, 0.3333, 0.1222], ["C", 0.6667, 0.6667, 0.1222], ["C", 0.8333, 0.0, 0.1222], ["C", 0.6667, 0.1667, 0.1222], ["C", 0.8333, 0.5, 0.1222], ["C", 0.0, 0.8333, 0.1222], ["C", 0.0, 0.3333, 0.1222], ["Si", 0.1667, 0.6667, 0.1629], ["Si", 0.3333, 0.0, 0.1629], ["Si", 0.1667, 0.1667, 0.1629], ["Si", 0.3333, 0.5, 0.1629], ["Si", 0.5, 0.8333, 0.1629], ["Si", 0.5, 0.3333, 0.1629], ["Si", 0.6667, 0.6667, 0.1629], ["Si", 0.8333, 0.0, 0.1629], ["Si", 0.6667, 0.1667, 0.1629], ["Si", 0.8333, 0.5, 0.1629], ["Si", 0.0, 0.8333, 0.1629], ["Si", 0.0, 0.3333, 0.1629], ["C", 1.0, 0.5, 0.1763], ["C", 0.1667, 0.8333, 0.1763], ["C", 0.0, 0.0, 0.1763], ["C", 0.1667, 0.3333, 0.1763], ["C", 0.3333, 0.6667, 0.1763], ["C", 0.3333, 0.1667, 0.1763], ["C", 0.5, 0.5, 0.1763], ["C", 0.6667, 0.8333, 0.1763], ["C", 0.5, 1.0, 0.1763], ["C", 0.6667, 0.3333, 0.1763], ["C", 0.8333, 0.6667, 0.1763], ["C", 0.8333, 0.1667, 0.1763], ["Si", 1.0, 0.5, 0.2171], ["Si", 0.1667, 0.8333, 0.2171], ["Si", 0.0, 0.0, 0.2171], ["Si", 0.1667, 0.3333, 0.2171], ["Si", 0.3333, 0.6667, 0.2171], ["Si", 0.3333, 0.1667, 0.2171], ["Si", 0.5, 0.5, 0.2171], ["Si", 0.6667, 0.8333, 0.2171], ["Si", 0.5, 1.0, 0.2171], ["Si", 0.6667, 0.3333, 0.2171], ["Si", 0.8333, 0.6667, 0.2171], ["Si", 0.8333, 0.1667, 0.2171], ["C", 0.1667, 0.6667, 0.2307], ["C", 0.3333, 0.0, 0.2307], ["C", 0.1667, 0.1667, 0.2307], ["C", 0.3333, 0.5, 0.2307], ["C", 0.5, 0.8333, 0.2307], ["C", 0.5, 0.3333, 0.2307], ["C", 0.6667, 0.6667, 0.2307], ["C", 0.8333, 0.0, 0.2307], ["C", 0.6667, 0.1667, 0.2307], ["C", 0.8333, 0.5, 0.2307], ["C", 0.0, 0.8333, 0.2307], ["C", 0.0, 0.3333, 0.2307], ["H", 0.1667, 0.6667, 0.2538], ["H", 0.3333, 0.0, 0.2538], ["H", 0.1667, 0.1667, 0.2538], ["H", 0.3333, 0.5, 0.2538], ["H", 0.5, 0.8333, 0.2538], ["H", 0.5, 0.3333, 0.2538], ["H", 0.6667, 0.6667, 0.2538], ["H", 0.8333, 0.0, 0.2538], ["H", 0.6667, 0.1667, 0.2538], ["H", 0.8333, 0.5, 0.2538], ["H", 0.0, 0.8333, 0.2538], ["H", 0.0, 0.3333, 0.2538], ["Ti", 0.1615, 0.4961, 0.6494], ["O", 0.9191, 0.5531, 0.7013], ["O", 0.986, 0.8019, 0.9149], ["O", 0.9496, 0.0547, 0.679], ["O", 0.5045, 0.491, 0.9647], ["Nb", 0.518, 0.3483, 0.6527], ["O", 0.0126, 0.4944, 0.6279], ["O", 0.1934, 0.5938, 0.6827], ["Nb", 0.6917, 0.6543, 0.8508], ["Nb", 0.7906, 0.0097, 0.6538], ["O", 0.8602, 0.7858, 0.6858], ["Ti", 0.7381, 0.4242, 0.7147], ["Nb", 0.6045, 0.5561, 0.7714], ["O", 0.8231, 0.4803, 0.9193], ["O", 0.6901, 0.8516, 0.6279], ["O", 0.4779, 0.9764, 0.9644], ["O", 0.8158, 0.9436, 0.9101], ["O", 0.3455, 0.322, 0.67], ["O", 0.2528, 0.1925, 0.9098], ["O", 0.1876, 0.8382, 0.9648], ["Nb", 0.1498, 0.1959, 0.6561], ["O", 0.5064, 0.4802, 0.6258], ["O", 0.6853, 0.3487, 0.9645], ["O", 0.497, 0.8582, 0.9113], ["Nb", 0.0142, 0.9535, 0.7129], ["Nb", 0.4798, 0.072, 0.8305], ["O", 0.6762, 0.8165, 0.8633], ["O", 0.7714, 0.1445, 0.9021], ["O", 0.5878, 0.688, 0.7543], ["O", 0.6982, 0.6578, 0.9193], ["O", 0.6584, 0.0078, 0.6795], ["O", 0.845, 0.6635, 0.6278], ["Ti", 0.6725, 0.5068, 0.9397], ["O", 0.3169, 0.6693, 0.9634], ["O", 0.005, 0.4873, 0.9655], ["Nb", 0.2973, 0.8713, 0.7682], ["O", 0.668, 0.6173, 0.8089], ["O", 0.7349, 0.2515, 0.712], ["Nb", 0.33, 0.845, 0.9384], ["Nb", 0.8343, 0.8425, 0.939], ["O", 0.5812, 0.214, 0.8078], ["O", 0.5063, 0.3759, 0.9181], ["Nb", 0.7987, 0.2801, 0.9319], ["O", 0.1826, 0.0385, 0.6712], ["O", 0.9863, 0.9803, 0.9644], ["O", 0.3178, 0.9709, 0.9116], ["Nb", 0.9758, 0.6504, 0.897], ["O", 0.4985, 0.2484, 0.721], ["O", 0.9021, 0.9244, 0.7412], ["O", 0.1716, 0.3446, 0.9648], ["O", 0.3315, 0.1662, 0.6258], ["O", 0.8196, 0.661, 0.9658], ["O", 0.8244, 0.1551, 0.6272], ["O", 0.5861, 0.0112, 0.8545], ["O", 0.0951, 0.32, 0.672], ["Nb", 0.8942, 0.6573, 0.6676], ["O", 0.4234, 0.9094, 0.7973], ["O", 0.2895, 0.4748, 0.9194], ["O", 0.1261, 0.7612, 0.7898], ["O", 0.2622, 0.727, 0.7395], ["O", 0.4115, 0.3821, 0.7664], ["Nb", 0.0983, 0.8136, 0.829], ["Ti", 0.1457, 0.4981, 0.9375], ["O", 0.5294, 0.5108, 0.8608], ["O", 0.6872, 0.8325, 0.9646], ["O", 0.1616, 0.6663, 0.9183], ["Nb", 0.5526, 0.0865, 0.7035], ["O", 0.0919, 0.7626, 0.6684], ["O", 0.6732, 0.4711, 0.6787], ["O", 0.6463, 0.3287, 0.6256], ["Nb", 0.3439, 0.2152, 0.7444], ["Nb", 0.2999, 0.9706, 0.6528], ["O", 0.8253, 0.6085, 0.8701], ["O", 0.9924, 0.3742, 0.916], ["O", 0.3115, 0.6355, 0.6268], ["O", 0.942, 0.8275, 0.8309], ["O", 0.1821, 0.3391, 0.624], ["O", 0.1128, 0.8513, 0.7226], ["O", 0.0051, 0.04, 0.6263], ["O", 0.5922, 0.1953, 0.9188], ["O", 0.46, 0.9879, 0.6267], ["Ti", 0.1854, 0.7316, 0.7047], ["O", 0.1754, 0.1552, 0.7235], ["O", 0.3519, 0.8969, 0.6865], ["O", 0.1759, 0.859, 0.6227], ["O", 0.8208, 0.1782, 0.9637], ["O", 0.7219, 0.5033, 0.7476], ["Nb", 0.3223, 0.3371, 0.9375], ["O", 0.1004, 0.7108, 0.862], ["O", 0.4815, 0.9955, 0.7366], ["Nb", 0.6537, 0.951, 0.8877], ["O", 0.2645, 0.9935, 0.8303], ["O", 0.2992, 0.0558, 0.7668], ["O", 0.4811, 0.1568, 0.6698], ["O", 0.466, 0.1857, 0.8632], ["Nb", 0.4271, 0.1733, 0.9016], ["O", 0.3281, 0.1928, 0.965]]}, "definitions": "The barrier for holes is the channel's valence edge less the insulator's, and that for electrons is the insulator's conduction edge less the channel's. By our own rule, the glass's valence edge passes over one filled level for every 20 anions, which in oxides usually puts it 0.2 to 0.7 eV under the highest, and with nitrogen can put it further. Its conduction edge passes over up to as many empty levels that are spread over fewer than ten atoms.", "run_times": ["r²SCAN and HSE06 on the channel's crystal (8 atoms): 8 s on 16 vCPUs (Intel Xeon).", "melt, quench and vibrations of the glass with PET-MAD, 6 runs (102 atoms): 1,759 to 2,333 s each on 4 vCPUs (AMD EPYC).", "r²SCAN relaxation of the glass in the DFT code, 6 runs (102 atoms): 398 to 823 s each on 16 vCPUs (AMD EPYC).", "levels of the glass in the DFT code, once with HSE06 and twice with dielectric-dependent PBE0, 6 runs (102 atoms): 441 to 710 s each on 16 vCPUs (AMD EPYC).", "melt and quench of the insulator on the channel with PET-MAD, 10 runs (265 atoms): 672 to 1,537 s each on 16 vCPUs (AMD EPYC, Intel Xeon).", "r²SCAN relaxation of the stack in the DFT code, 10 runs (361 atoms): 306 to 765 s each on 16 vCPUs (Intel Xeon)."]}